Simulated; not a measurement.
{"formula": "Na3PaF8", "space_group": "I4/mmm", "property": "lattice thermal conductivity", "of": {"temperature_K": 600}, "method": {"name": "the phonons' Boltzmann equation with three-phonon, four-phonon and isotope scattering, and wave-like tunnelling between branches, on forces from r²SCAN", "program": "The DFT code, phono3py 4.13 and FourPhonon 1.3, with our own scripts for the force constants", "known_error": "In our tests near 300 K, some in PBEsol, crystals that were too anharmonic for this method or had imaginary modes came out at 0.3 to 4 times the measured value."}, "notes": ["Pa is taken as one isotope, and the defects that radioactive decay leaves in a real crystal, which lower its conductivity, are left out.", "Wavevectors q are in the reciprocal axes of the conventional cell.", "The vibrations are calculated without spin–orbit coupling, which can shift them with such heavy atoms.", "The remaining notes are on the crystal's structure and ground state.", "Few compounds of Pa have been made, so a missing competing phase is likelier than usual.", "Where empty 5f levels set the gap, that in r²SCAN can be far narrower than a hybrid functional's, and we haven't tested it against measurement.", "With spin–orbit coupling a gap in r²SCAN is usually too narrow, so it needn't be nearer the real one than the gap without."], "caution": "Some of these results are doubtful; see the notes after them.", "structure": {"cell": {"a": 5.423, "c": 10.817}, "sites": [["Na", "2a", 0, 0, 0], ["Na", "4d", 0, 0.5, 0.25], ["Pa", "2b", 0, 0, 0.5], ["F", "16m", 0.2351, 0.2351, 0.3822]], "relaxed_in": "r²SCAN", "starting_structure": "a measured one from the Crystallography Open Database"}, "values": {"conductivity_W_per_m_K": null}, "ground_state": {"method": "r²SCAN", "program": "dft", "energy_above_hull_meV_per_atom": 0, "magnetic_order": "none"}, "notes_on_the_results": {"notes": ["The conductivity isn't settled, since at 600 K the calculated widths of its phonons are on average 27.4% of their frequencies, counting none as over 100%, and we trust this perturbation theory only up to 8%. Without four-phonon scattering, whose calculated rates are unsure once they are so high, the mean width would be 17.5%. The fitted force constants give no imaginary phonon.", "The solution itself came to 1.05 W/(m K), as a mean over directions. That and the figures below may be far off, and count as no values. In our tests, crystals that were too anharmonic mostly came out at 0.4 to 0.9 times their measured conductivities, but CuI at 4 times. The force constants were fitted to the forces in 76 randomly displaced supercells, with Born charges found by perturbation theory with r²SCAN.", "By direction, the solution came to 1.09 W/(m K) in the plane of a and b, and 0.97 along c.", "The heat capacity is 3.02 MJ/(m³ K). In displacements as large as classical thermal motion's, the cubic forces are 27% of the harmonic ones. The strongest bonds set that figure, which says little of a loosely held atom. Over all the modes, most of which carry little heat, the phonons' widths are on average 27.4% of their frequencies, and would be 17.5% without four-phonon scattering. Four-phonon collisions make 28% of the scattering of those that carry the heat.", "Half of the heat is carried by phonons below 55 cm⁻¹, and nine tenths below 407, in a spectrum that reaches 542. Half is carried by free paths of over 2.4 nm, in modes that hold 1.4% of the heat capacity. Half is carried by phonons that are faster than 2.3 km/s, and half by those that live longer than 1.1 ps. These medians follow whichever modes still carry the heat, so more scattering can raise them.", "By frequency, in steps of 50 cm⁻¹ from zero, the shares of the heat are 44, 24, 3, 1, 2, 2, 5, 7 and 7%, with 4% above 450. By branch, counted from the lowest at each wavevector, the first 6 carry 13, 33, 19, 3, 1 and 1%, and the other 30 together 31%.", "These are the 8 modes with the largest shares of the heat on this mesh of 810 wavevectors, each with its number of equivalent wavevectors, its frequency, speed and lifetime, and their joint share: branch 2 at q = (1/9, 0, 1/5), ×8, 26 cm⁻¹, 2.8 km/s, 8.6 ps, 5.0%; branch 3 at q = (1/9, 0, 0), ×4, 31 cm⁻¹, 4.4 km/s, 5.4 ps, 4.6%; branch 2 at q = (1/9, 1/9, 0), ×4, 27 cm⁻¹, 2.7 km/s, 12 ps, 3.4%; branch 3 at q = (0, 0, 1/5), ×2, 28 cm⁻¹, 4.5 km/s, 8.6 ps, 3.3%; branch 3 at q = (1/9, 0, 1/5), ×8, 37 cm⁻¹, 3.8 km/s, 2.7 ps, 3.0%; branch 2 at q = (1/9, 1/9, 1/5), ×8, 29 cm⁻¹, 2.5 km/s, 5.9 ps, 2.5%; branch 1 at q = (1/9, 1/9, 1/5), ×8, 29 cm⁻¹, 2.6 km/s, 3.6 ps, 1.6%; branch 2 at q = (1/9, 0, 2/5), ×8, 36 cm⁻¹, 2.9 km/s, 3.4 ps, 1.6%. The modes nearest Γ also stand for the longer waves that the mesh misses, so their shares, and those of the lowest frequencies, depend on the mesh. The four-phonon rates are sampled at random, so the lifetime and share of a mode that is scattered mostly that way can be far off.", "It would be 26% higher without four-phonon scattering, the same with one isotope of each element, and the same by relaxation times, which treat every collision as resisting the flow. Tunnelling between modes gives 47% of it, or 0.49 W/(m K), which is left out of the shares of the heat above. Our own correction for the longest sound waves, which phono3py's mesh samples poorly, gives 6% of the conductivity. In grains of 100 nm, whose walls scatter every phonon, it is 1.01 W/(m K), or 96% as much. That includes 0.49 W/(m K) of tunnelling, which was calculated again with the walls' scattering added to the modes' widths. Of the heat in those grains, tunnelling aside, half is carried below 59 cm⁻¹ and nine tenths below 412, and the lowest three branches carry 62%. With tunnelling, the conductivity within such a grain is 1.05 W/(m K) along a, 1.05 along b and 0.93 along c. Tunnelling isn't calculated again for the mean values without four-phonon scattering and with one isotope of each element, but is held at 0.49 W/(m K).", "By the fitted force constants, the lowest optical mode at Γ is 59 cm⁻¹, with 100% of its kinetic energy on F; and the lowest mode of the waves that double the cell, at the zone-boundary point q = (0, 0, 1), is 44 cm⁻¹, moving the atoms mostly perpendicular to c, with 62% of its kinetic energy on Pa and 32% on F. A mode can be low because its atoms are heavy, so these shares needn't show which atom is held most loosely.", "At 600 K its phonons are strongly damped. Heat then also shifts their frequencies, which is left out, and can change the value by a third or more.", "A separate calculation of its harmonic spectrum, by frozen waves, found no imaginary mode at its own wavevectors."]}, "run_times": {"this_property": ["Drawing of randomly displaced supercells: 1 s on 4 vCPUs (Intel Xeon).", "r²SCAN single point, 64 runs: from 16 s (36 atoms, 4 k-points) to 50 s (48 atoms, 2×2×2 k-mesh) on 4 vCPUs (AMD EPYC), summing to 38 min.", "r²SCAN single point, 16 runs: from 12 s (36 atoms, 18 k-points) to 26 s (60 atoms, 6 k-points) on 16 vCPUs (AMD EPYC), summing to 5.0 min.", "r²SCAN DFPT permittivity and Born charges with their ground state (12 atoms, 75 k-points): 30 s on 16 vCPUs (AMD EPYC).", "phono3py and FourPhonon, phonon Boltzmann transport with three-phonon scattering and randomly sampled four-phonon processes, after a fit of force constants to given forces (12 atoms, 810 three-phonon q-points): 3.9 min on 16 vCPUs (Intel Xeon).", "Together these used 5.1 vCPU-hours."]}}